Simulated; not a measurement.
{"formula": "Sr4SbPO", "space_group": "I4mm", "property": "second-order optical susceptibility", "method": {"name": "r²SCAN perturbation theory to third order, for the electrons at low frequency with the ions held, on the structure from r²SCAN+rVV10", "program": "The DFT code, with our own scripts for the figures over directions", "known_error": "In our tests on CdTe, ZnGeP₂, GaAs and ZnO, whose gaps in r²SCAN are under 1.5 eV, the largest entries were 1.2, 1.2, 1.35 and 3.2 times those measured with infrared light (ZnO's by Zu et al., arXiv:2304.14532), and a smaller entry was far rougher."}, "notes": ["The response has local fields but no excitons, and keeps r²SCAN's own gap, which is about 1.5 eV on its k-mesh, though a mesh can miss the band edges.", "d is half of χ⁽²⁾, in Voigt's notation with x, y and z along a, b and c. Symmetry, and Kleinman's at low frequency, gives the entries that aren't listed, and all change sign in the inverted crystal.", "A powder's d is Kurtz and Perry's root mean square over orientations, which ignores phase matching. The largest d is a size, without its sign.", "Miller's ratio is the powder's d over the cube of the mean linear susceptibility.", "The values leave out spin–orbit coupling.", "The remaining notes are on the crystal's structure and ground state.", "The gap in r²SCAN+rVV10 is typically 20 to 30% too narrow, by our tests.", "With spin–orbit coupling a gap in r²SCAN+rVV10 is usually too narrow, so it needn't be nearer the real one than the gap without."], "structure": {"cell": {"a": 4.847, "c": 16.954}, "sites": [["Sr", "2a", 0, 0, 0], ["Sr", "2a", 0, 0, 0.3536], ["Sr", "4b", 0, 0.5, 0.1599], ["Sb", "2a", 0, 0, 0.8045], ["P", "2a", 0, 0, 0.5336], ["O", "2a", 0, 0, 0.1452]], "relaxed_in": "r²SCAN+rVV10", "starting_structure": "a calculated one from the Open Quantum Materials Database"}, "values": {"powder_d_pm_per_V": 4.15, "largest_d_with_pump_and_harmonic_polarised_alike_pm_per_V": 5.65, "light_polarised_for_that_d": "along c", "d_pm_per_V": {"d33": 5.65, "d31": -4.26}, "refractive_indices_for_light_polarised": {"across c": 2.612, "along c": 2.547}, "miller_ratio_pm_per_V": 0.022}, "ground_state": {"method": "r²SCAN+rVV10", "program": "dft", "energy_above_hull_meV_per_atom": 2, "magnetic_order": "none"}, "run_times": {"this_property": ["r²SCAN DFPT Raman tensors and χ⁽²⁾ with their ground state (7 atoms, 5×5×5 k-mesh, 13×13×13 k-mesh for the density and further k-points of its own for the field's response): 4.2 min on 16 vCPUs (AMD EPYC)."]}}